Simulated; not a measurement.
{"material": "amorphous Si₆₃Mg₂₄B₁₃ oxide", "nominal_atomic_percent": {"B": 4.82, "Mg": 8.91, "O": 62.89, "Si": 23.38}, "how_its_cells_were_made": "The learned potential PET-MAD-S 1.6 cooled 6 melts of about 99 atoms (starting temperature 4100 to 4500 K) at 110 to 120 K/ps, with its pressure corrected to DFT's, to 45% of their starting temperature, and then to 300 K in a few ps. VASP, in r²SCAN+rVV10 without spin, then relaxed each glass's atoms and volume at 0 K. Springs kept the hot anions from pairing. So fast a quench leaves more disorder than a real glass has, and the composition may really crystallise or unmix.", "caution": "Some of these results are doubtful; see the notes after them.", "cells": 6, "density": {"method": "The volume that VASP's r²SCAN+rVV10 gave after the learned potential's quench.", "known_error": "It was 4% from the measured density (root mean square) in 45 oxide glasses and dense films.", "g_per_cm3": 2.39}, "thermal_conductivity": {"method": "Calculated by the harmonic theory of Allen and Feldman, in r²SCAN+rVV10 without spin, by our plane-wave PAW DFT code. That relaxed each cell's atoms again at its volume, to 0.003 eV/Å, and found its force constants by perturbation theory, at 500 eV and Γ. They were interpolated to 4×4×4 wavevectors, with the long-ranged forces of the Born charges. A mode's diffusivity sums its couplings to the others by the heat flux, and we gave that sum's delta function a Gaussian's standard deviation of 1.5 meV, which is four spacings of the lower half of the modes. The modes have Bose–Einstein statistics, and the structure is frozen at every temperature. Anharmonicity, the long free paths of sound waves, any electrons' heat and a film's interfaces are left out.", "known_error": "It usually reads low, and it failed its check on films. For about 55 bulk oxide glasses at room temperature, it gave a median 0.8 of the measured value, and 0.65 to 1.1 for eight in ten. About a quarter of those were measured as diffusivities, which we multiplied by our own heat capacities. For 19 oxide and nitride films the median was 0.8 too, but that range was 0.5 to 1.6, and it predicted the changes between one laboratory's films no better than assuming none. In–Zn and In–Ga–Zn oxides read 0.45 to 0.75, and no oxide of Hf or Zr could be checked. Other temperatures are nearly unchecked, and the cold values can be much lower still, as Si₃N₄'s was at 100 K.", "numerical_tests": "In tests on three to fourteen oxide cells each, other k-points, a higher cutoff or HSE06 moved the value at 300 K by under 2%. Twice the atoms moved Al₂O₃'s by 2%, and SiO₂'s by −1 ± 8%. VASP's force constants, with our own sum, agreed within 3% in two cells.", "at_300_k_w_per_m_k": 0.889, "its_standard_error_over_the_cells": 0.03, "by_cell_at_300_k_w_per_m_k": {"1": 0.856, "2": 0.837, "3": 0.864, "4": 0.886, "5": 0.875, "6": 1.02}, "thermal_diffusivity_at_300_k_mm2_per_s": 0.475, "by_temperature_w_per_m_k": {"100 K": 0.444, "150 K": 0.619, "200 K": 0.741, "250 K": 0.826, "300 K": 0.889, "400 K": 0.974, "500 K": 1.03, "600 K": 1.06}}, "minimum_thermal_conductivity": {"method": "Cahill and Pohl's formula, for comparison, with the speeds of sound from Voigt's averages of VASP's r²SCAN+rVV10 elastic constants. For those a learned potential proposed how the ions follow a strain.", "known_error": "For about 75 oxides and nitrides, the value at 300 K was a median 1.0 times the measured one, and 0.7 to 1.6 for eight in ten. Such cells' Young's moduli average about a fifth under the measured ones, so the speeds are probably a tenth low.", "longitudinal_and_transverse_speeds_km_per_s": [5.74, 3.31], "at_300_k_w_per_m_k": 1.1, "at_high_temperature_w_per_m_k": 1.2}, "thermodynamics": {"method": "Our harmonic sums over the same r²SCAN+rVV10 modes of our DFT code, at constant volume.", "known_error": "They weren't checked against measurements. They leave out anharmonicity, expansion, the glass transition and the configurational entropy.", "heat_capacity_j_per_g_k": {"100 K": 0.282, "150 K": 0.444, "200 K": 0.579, "250 K": 0.691, "300 K": 0.784, "400 K": 0.924, "500 K": 1.02, "600 K": 1.08}, "vibrational_entropy_at_300_k_j_per_k_and_mole_of_atoms": 14.5, "zero_point_energy_mev_per_atom": 102.0}, "vibrations": {"method": "Our sums over the same harmonic r²SCAN+rVV10 modes and Allen–Feldman diffusivities of our DFT code, with the cells pooled. A participation ratio is 1 where all atoms share a mode's energy equally.", "known_error": "They weren't checked against measurements. In four cells of various glasses, VASP's wavenumbers agreed within about 5 cm⁻¹ (root mean square). So small a cell describes the lowest band poorly, and overstates a localised mode's participation ratio.", "columns": ["per cent of the modes", "their mean diffusivity in mm²/s", "per cent of the conductivity at 300 K", "their mean participation ratio at Γ", "per cent of the infrared intensity at Γ, by the Born charges of every cell"], "by_wavenumber_per_cm": {"0 to 100": [6.0, 0.875, 17.8, 0.42, 0.2], "100 to 200": [12.3, 0.677, 27.6, 0.46, 0.9], "200 to 300": [12.5, 0.543, 20.9, 0.44, 2.1], "300 to 400": [12.8, 0.419, 14.8, 0.46, 4.9], "400 to 500": [11.9, 0.329, 9.4, 0.44, 9.4], "500 to 600": [7.6, 0.248, 3.8, 0.36, 6.1], "600 to 700": [5.5, 0.202, 1.8, 0.28, 3.8], "700 to 800": [5.9, 0.218, 1.7, 0.25, 4.4], "800 to 900": [4.2, 0.105, 0.5, 0.15, 5.1], "900 to 1000": [4.9, 0.098, 0.4, 0.12, 14.0], "1000 to 1100": [6.4, 0.169, 0.6, 0.15, 22.4], "1100 to 1200": [5.9, 0.213, 0.5, 0.16, 12.6], "1200 to 1300": [1.9, 0.175, 0.1, 0.07, 5.2], "1300 to 1400": [1.0, 0.086, 0.0, 0.04, 3.0], "1400 to 1500": [1.0, 0.087, 0.0, 0.04, 4.4], "1500 to 1600": [0.2, 0.058, 0.0, 0.03, 1.0], "2000 to 2100": [0.1, 0.022, 0.0, 0.02, 0.3]}}, "dielectric_response": {"method": "Perturbation theory in r²SCAN+rVV10 by our DFT code, on a shifted 2×2×2 mesh, with the ions' part from the harmonic modes at Γ. One soft mode can dominate that part in a cell, so these are medians over every cell.", "known_error": "These weren't themselves checked against measurements. In 356 oxide cells both constants were a median 2% above those of a method in VASP, whose static constant erred by about 25% against measured oxides. That one was 1.6 to 1.8 times too high for five of nine films with much La or Zr, and only 0.4 to 0.6 of the four highest measured constants, those of Nb₂O₅, SrTa₂O₆, LaLuO₃ and a bismuth borate.", "electronic_dielectric_constant": 2.28, "static_dielectric_constant": 4.89, "mean_born_charges_e": {"B": 2.19, "Mg": 1.98, "O": -1.62, "Si": 3.15}}, "notes_on_the_results": {"caution": ["In these cells, as last relaxed in r²SCAN+rVV10 by our DFT code, boron has only two neighbours within 2 Å at 1 of 28 sites. The learned potential's fast quench often leaves such atoms, which a real glass needn't have. In r²SCAN+rVV10, cells with them typically have a harmonic mode at 1,800 to 2,100 cm⁻¹, which cells without them lack."]}, "run_times": ["r²SCAN+rVV10 relaxation, perturbation theory with a field and Allen–Feldman sums in our DFT code, 6 runs (97 to 102 atoms): 360 to 449 s each on 16 vCPUs (AMD EPYC)."]}